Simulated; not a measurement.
{"formula": "MgGeF6", "space_group": "P312", "property": "spin–orbit splittings at the band edges", "method": {"name": "r²SCAN with spin–orbit coupling", "program": "dft", "known_error": "In our tests on 11 semiconductors with no atom heavier than tellurium, r²SCAN's split-off energies were typically 5% under the measured ones (in Carrier and Wei, arXiv:cond-mat/0403409), while its gaps are usually too narrow, and its spin splittings have had only one test against measurement (Sakano et al., arXiv:1205.3005)."}, "notes": ["The bands, and so the gap, were made self-consistent with spin–orbit coupling, with no atom moved.", "The remaining notes are on the crystal's structure and ground state.", "The gap of a halide in r²SCAN is typically 25 to 35% too narrow, by our tests."], "caution": "The crystal's structure or ground state is in some doubt; see the notes after the results.", "values": {"r²SCAN_gap_without_the_coupling_eV": 7.03, "r²SCAN_gap_with_the_coupling_eV": 7.02, "valence_top_at": "A", "conduction_bottom_at": "Γ", "valence_spin_splitting_meV": 0, "valence_spin_splitting_coefficient_α_eV_Å": "under 0.05", "conduction_spin_splitting_meV": 0, "conduction_spin_splitting_coefficient_α_eV_Å": "under 0.05"}, "structure": {"cell": {"a": 4.762, "c": 4.491}, "sites": [["Mg", "1a", 0, 0, 0], ["Ge", "1d", "1/3", "2/3", 0.5], ["F", "6l", 0.0328, 0.3533, 0.2654]], "relaxed_in": "r²SCAN", "starting_structure": "a calculated one from the Alexandria database"}, "ground_state": {"method": "r²SCAN", "program": "dft", "energy_above_hull_meV_per_atom": 23, "magnetic_order": "none"}, "notes_on_the_results": {"notes": ["Without the coupling, neither edge is a threefold level that lies clear of the other bands, so no split-off energy is given.", "Spins at the valence edge: the band's two branches lie within 1 meV of each other. Near A they have no splitting that is linear in k, or one with a coefficient under 0.05 eV Å.", "Spins at the conduction edge: the band's two branches lie within 1 meV of each other. Near Γ they have no splitting that is linear in k, or one with a coefficient under 0.05 eV Å.", "The remaining notes are on the crystal's structure and ground state.", "The crystal lies 23 meV per atom above another structure of this formula, one built by analogy with a form of MgSnF₆, in space group R-3."]}, "run_times": {"this_property": ["r²SCAN+SOC single point with band energies (8 atoms, 5×5×5 k-mesh, with a search for the band edges over many further k-points): 15 s on 16 vCPUs (Intel Xeon)."]}}